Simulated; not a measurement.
{"formula": "HgZnO2", "space_group": "Pna2_1", "property": "lattice thermal conductivity", "of": {"temperature_K": 300}, "method": {"name": "the phonons' Boltzmann equation with three-phonon, four-phonon and isotope scattering, and wave-like tunnelling between branches, on forces from r²SCAN", "program": "The DFT code, phono3py 4.13 and FourPhonon 1.3, with our own scripts for the force constants", "known_error": "In our tests near 300 K, some in PBEsol, crystals that were too anharmonic for this method or had imaginary modes came out at 0.3 to 4 times the measured value."}, "notes": ["The crystal is taken as perfectly ordered, and any mixing of its elements on one kind of site, as in a solid solution, would usually lower the conductivity, and greatly if their masses differ widely.", "An element's sites are numbered in the order in which the structure lists them.", "Wavevectors q are in the reciprocal axes of the conventional cell.", "The values leave out spin–orbit coupling.", "The remaining notes are on the crystal's structure and ground state.", "The gap of an oxide of Zn, Cd, In or tetravalent Sn in r²SCAN is often half the real one."], "caution": "Some of these results are doubtful; see the notes after them.", "structure": {"cell": {"a": 5.947, "b": 7.031, "c": 6.069}, "sites": [["Hg", "4a", 0.0263, 0.1271, 0], ["Zn", "4a", 0.065, 0.3777, 0.4041], ["O", "4a", 0.017, 0.4057, 0.0816], ["O", "4a", 0.1072, 0.8523, 0.9519]], "relaxed_in": "r²SCAN", "starting_structure": "a calculated one from the Alexandria database"}, "values": {"conductivity_W_per_m_K": null}, "ground_state": {"method": "r²SCAN", "program": "dft", "energy_above_hull_meV_per_atom": 87, "magnetic_order": "none"}, "notes_on_the_results": {"notes": ["The conductivity isn't settled, since at 300 K the calculated widths of its phonons are on average 8.1% of their frequencies, and we trust this perturbation theory only up to 8%. Without four-phonon scattering, whose calculated rates are unsure once they are so high, the mean width would be 4.4%. The fitted force constants give no imaginary phonon.", "The solution itself came to 0.91 W/(m K), as a mean over directions. That and the figures below may be far off, and count as no values. In our tests, crystals that were too anharmonic mostly came out at 0.4 to 0.9 times their measured conductivities, but CuI at 4 times. The force constants were fitted to the forces in 86 randomly displaced supercells, with Born charges found by perturbation theory with r²SCAN.", "By direction, the solution came to 0.63 W/(m K) along a, 1.48 along b and 0.61 along c.", "The heat capacity is 2.18 MJ/(m³ K). In displacements as large as classical thermal motion's, the cubic forces are 21% of the harmonic ones. The strongest bonds set that figure, which says little of a loosely held atom. Over all the modes, most of which carry little heat, the phonons' widths are on average 8.1% of their frequencies, and would be 4.4% without four-phonon scattering. Four-phonon collisions make 43% of the scattering of those that carry the heat.", "Half of the heat is carried by phonons below 39 cm⁻¹, and nine tenths below 215, in a spectrum that reaches 691 and whose widest gap runs from 269 to 432. Half is carried by free paths of over 3.1 nm, in modes that hold 2.8% of the heat capacity. Half is carried by phonons that are faster than 1.4 km/s, and half by those that live longer than 2.3 ps. These medians follow whichever modes still carry the heat, so more scattering can raise them. Those figures are of the mean over directions. In the worst one, half of the heat is carried by modes that hold 1.1% of the heat capacity, and the carriers' velocities have a median component that way of 0.87 km/s, and their lifetimes a median of 2.7 ps. In the best, those are 1.8%, 1.4 km/s and 2.0 ps.", "By frequency, in steps of 50 cm⁻¹ from zero, the shares of the heat are 64, 16, 5, 4, 4, 1, 0, 0, 0 and 3%, with 3% above 500. By branch, counted from the lowest at each wavevector, the first 6 carry 21, 22, 6, 5, 5 and 8%, and the other 42 together 34%.", "These are the 8 modes with the largest shares of the heat on this mesh of 441 wavevectors, each with its number of equivalent wavevectors, its frequency, speed and lifetime, and their joint share: branch 2 at q = (0, 1/7, 0), ×2, 13 cm⁻¹, 1.9 km/s, 34 ps, 2.8%; branch 2 at q = (0, 0, 1/7), ×2, 13 cm⁻¹, 1.6 km/s, 34 ps, 2.6%; branch 6 at q = (1/9, 1/7, 1/7), ×8, 45 cm⁻¹, 2.9 km/s, 2.9 ps, 1.8%; branch 1 at q = (1/9, 1/7, 0), ×4, 13 cm⁻¹, 1.8 km/s, 12 ps, 1.7%; branch 6 at q = (0, 1/7, 1/7), ×4, 44 cm⁻¹, 3.3 km/s, 3.3 ps, 1.6%; branch 2 at q = (0, 1/7, 1/7), ×4, 13 cm⁻¹, 1.6 km/s, 15 ps, 1.6%; branch 1 at q = (1/9, 0, 0), ×2, 5 cm⁻¹, 1.1 km/s, 56 ps, 1.5%; branch 4 at q = (0, 1/7, 0), ×2, 36 cm⁻¹, 3.9 km/s, 3.2 ps, 1.2%. The modes nearest Γ also stand for the longer waves that the mesh misses, so their shares, and those of the lowest frequencies, depend on the mesh. The four-phonon rates are sampled at random, so the lifetime and share of a mode that is scattered mostly that way can be far off.", "It would be 56% higher without four-phonon scattering, the same with one isotope of each element, and 1% lower by relaxation times, which treat every collision as resisting the flow. Tunnelling between modes gives 38% of it, or 0.34 W/(m K), which is left out of the shares of the heat above. Our own correction for the longest sound waves, which phono3py's mesh samples poorly, gives 6% of the conductivity. In grains of 100 nm, whose walls scatter every phonon, it is 0.86 W/(m K), or 95% as much. That includes 0.35 W/(m K) of tunnelling, which was calculated again with the walls' scattering added to the modes' widths. Of the heat in those grains, tunnelling aside, half is carried below 42 cm⁻¹ and nine tenths below 228, and the lowest three branches carry 45%. With tunnelling, the conductivity within such a grain is 0.60 W/(m K) along a, 1.41 along b and 0.58 along c. Tunnelling isn't calculated again for the mean values without four-phonon scattering and with one isotope of each element, but is held at 0.34 W/(m K).", "By the fitted force constants, the lowest optical mode at Γ is 18 cm⁻¹, with 56% of its kinetic energy on Hg, 28% on O (20% on O2) and 16% on Zn; and the lowest mode of the waves that double the cell, at q = (1/2, 0, 0), is 23 cm⁻¹, moving the atoms mostly along c, with 71% of its kinetic energy on Hg and 20% on Zn. Under 40 cm⁻¹ the fit can be off by tens of cm⁻¹, and can hide a weak instability. A mode can be low because its atoms are heavy, so these shares needn't show which atom is held most loosely.", "At 300 K its phonons are strongly damped. Heat then also shifts their frequencies, which is left out, and can change the value by a third or more.", "In its harmonic spectrum, by frozen waves, a mode at Γ or on the zone's boundary is too soft, beside the calculation's noise, to be sure of its frequency or that it's real.", "The remaining notes are on the crystal's structure and ground state.", "Another structure of this formula, one built by analogy with a form of HgCdO₂, in space group R-3m, lies 29 meV per atom below the crystal."]}, "run_times": {"this_property": ["Drawing of randomly displaced supercells: 2 s on 4 vCPUs (AMD EPYC).", "r²SCAN single point, 90 runs: from 5 s (48 atoms, 2×2×2 k-mesh) to 69 s (80 atoms, 18 k-points) on 16 vCPUs, summing to 22 min.", "r²SCAN DFPT permittivity and Born charges with their ground state (16 atoms, 72 k-points, further k-points of its own for the field's response): 75 s on 16 vCPUs (Intel Xeon).", "phono3py and FourPhonon, phonon Boltzmann transport with three-phonon scattering and randomly sampled four-phonon processes, after a fit of force constants to given forces (16 atoms, 441 three-phonon q-points): 3.2 min on 16 vCPUs (Intel Xeon).", "Together these used 7.1 vCPU-hours."]}}